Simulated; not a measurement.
{"formula": "ScPtP", "space_group": "P-6m2", "property": "plasma frequency and Fermi velocity", "method": {"name": "r²SCAN", "program": "The DFT code and BoltzTraP2 26.3.1", "known_error": "In our tests on 28 metals, its plasma frequencies missed the measured ones by 13% in the median and were mostly too high, most of all in the magnets Fe and FeSn, at 1.7 and 2.6 times the measured."}, "notes": ["BoltzTraP2 interpolated the bands from 300 irreducible k-points. The sums over the Fermi surface are at 300 K, without spin–orbit coupling. The plasma frequency is Drude's, unscreened. All electrons are taken to have one mean free path λ, which isn't calculated. Correlations that make electrons heavier are left out."], "caution": "The crystal's structure or ground state is in some doubt; see the notes after the results.", "values": {"plasma_frequency_eV": 4.43, "rms_fermi_velocity_1e5_m_per_s": 5.85, "resistivity_times_mean_free_path_1e-16_ohm_m2": 15.7, "lowest_plasma_frequency_eV": 4.26, "highest_plasma_frequency_eV": 4.75, "resistivity_times_mean_free_path_along_best_axis_1e-16_ohm_m2": 12.7, "resistivity_times_mean_free_path_along_worst_axis_1e-16_ohm_m2": 17.9}, "structure": {"cell": {"a": 4.019, "c": 3.637}, "sites": [["Sc", "1a", 0, 0, 0], ["Pt", "1d", "1/3", "2/3", 0.5], ["P", "1f", "2/3", "1/3", 0.5]], "relaxed_in": "r²SCAN", "starting_structure": "a calculated one from the Alexandria database"}, "ground_state": {"method": "r²SCAN", "program": "dft", "energy_above_hull_meV_per_atom": 18, "magnetic_order": "none"}, "notes_on_the_results": {"notes": ["The plasma frequency is 4.26 eV in the ab plane and 4.75 along c, with a root mean square of 4.43. On their own k-mesh, these sums have 0.37 states per eV and atom at the Fermi level.", "The resistivity times λ is 17.9 × 10⁻¹⁶ Ω m² in the ab plane and 12.7 along c, with a harmonic mean of 15.7.", "The remaining notes are on the crystal's structure and ground state.", "The crystal lies 18 meV per atom above another structure of this formula, one from the Materials Project in space group Pnma."]}, "run_times": {"this_property": ["r²SCAN single point with band energies, 3 runs (3 atoms, 1,100 k-points): from 11 s (bands at 133 k-points) to 29 s (bands at 320 k-points) on 4 vCPUs (Intel Xeon), summing to 52 s.", "BoltzTraP2, band interpolation and Boltzmann transport, 2 runs (3 atoms, 3 bands): 8 s (300 irreducible k-points) and 10 s (133 irreducible k-points) on 4 vCPUs (AMD EPYC).", "Together these used 4.7 vCPU-minutes."]}}